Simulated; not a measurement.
{"formula": "LaMn3Ti4O12", "space_group": "Im-3", "property": "electric field gradients and quadrupole couplings", "method": {"name": "r²SCAN+U (U = 1.7 eV on Mn and 1.4 eV on Ti)", "program": "dft", "known_error": "In our tests on 74 crystals, none a known magnet or with a U, 83 quadrupole couplings lay typically 10% from the measured ones, but small ones can be far off, and in four salts with nearly degenerate d orbitals Fe's Mössbauer splittings were mostly 1.6 to 3 times too large."}, "notes": ["The gradients are for atoms at rest. Vzz is the tensor's principal value of largest size. A coupling is the size of eQVzz/h, for the isotope's tabulated quadrupole moment Q (Stone, IAEA, INDC(NDS)-0833, 2021).", "The gradients are those of the magnetic state, whose order, uneven filling of the orbitals or slight distortion can give a site a gradient or an asymmetry that the structure's symmetry forbids. Where it makes a site's atoms differ, the largest is given. An NQR line leaves out the hyperfine field of that order, which would split it.", "The remaining notes are on the crystal's structure and ground state.", "r²SCAN+U can choose the wrong magnetic order, or give one to a crystal that really has none."], "caution": "Some of these results are doubtful; see the notes after them.", "structure": {"cell": {"a": 7.589}, "sites": [["La", "2a", 0, 0, 0], ["Mn", "6b", 0, 0.5, 0.5], ["Ti", "8c", 0.25, 0.25, 0.25], ["O", "24g", 0, 0.1896, 0.2951]], "relaxed_in": "r²SCAN+U (U = 1.7 eV on Mn and 1.4 eV on Ti)", "starting_structure": "a calculated one from the Materials Project"}, "values": {"sites": {"La": {"Vzz_1e21_V_per_m2": 0.0}, "Mn": {"Vzz_1e21_V_per_m2": 12.8, "asymmetry": 0.12, "Vzz_axis": "along ⟨100⟩", "isotope": "55Mn", "quadrupole_coupling_size_MHz": 102, "highest_NQR_line_MHz": 30.6}, "Ti": {"Vzz_1e21_V_per_m2": -1.89, "asymmetry": 0.0, "isotope": "49Ti", "quadrupole_coupling_size_MHz": 11.3, "highest_NQR_line_MHz": 2.42}, "O": {"Vzz_1e21_V_per_m2": -1.02, "asymmetry": 0.36, "isotope": "17O", "quadrupole_coupling_size_MHz": 0.63, "highest_NQR_line_MHz": 0.185}}}, "ground_state": {"method": "r²SCAN+U", "program": "dft", "energy_above_hull_meV_per_atom": 31, "magnetic_order": "ferromagnetic", "kind_of_order_is_decided_in_this_method": false}, "notes_on_the_results": {"notes": ["Among the atoms of Mn, Vzz lies along 3 different directions.", "By Löwdin's projections, Mn's d orbitals hold 5.20 electrons, and dxy + dx²−y² − (dxz + dyz)/2 − dz² is +0.07, with z along the axis of Vzz. These counts move charge from anions to cations, so they compare only between sites with like neighbours, and to about 0.03 electron. A positive imbalance makes Vzz more positive, but uneven p orbitals, which aren't counted, often outweigh it.", "At Ti and O, a coarser mesh of k-points may change the gradient by up to a quarter, or by 0.04 × 10²¹ V/m² where it is small.", "The remaining notes are on the crystal's structure and ground state.", "The lowest calculated mixture of competing phases rests on the fitted energy of Mn, with which that metal's compounds are usually off by 0.1 eV for each of its atoms, and seldom by over 0.3. Alloys and other metal-rich compounds of Mn are left out in r²SCAN+U, and one of them might lower the mixture.", "The magnetic order is undecided, since the lowest states are too close to rank with confidence.", "The electrons with a U may settle in several states, and this is the lowest that a search found in this cell.", "The ground state's Fermi level lies about 0.8 eV above a gap of about 0.8 eV, with 1 electron between them for every 20 atoms.", "The crystal comes out as a metal with its U, which suits insulators: a U favours moments, and an order of charges or orbitals that would open a gap can be missed."]}, "run_times": {"this_property": ["r²SCAN+U single point with electric field gradients, 2 runs (20 atoms, spin-polarised): 25 s (8×8×8 k-mesh) and 33 s (864 k-points) on 16 vCPUs (AMD EPYC).", "r²SCAN+U single point (20 atoms, 8×8×8 k-mesh, spin-polarised): 29 s on 16 vCPUs (AMD EPYC).", "Together these used 23 vCPU-minutes."]}}